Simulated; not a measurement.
{"formula": "CdNpBr6", "space_group": "C2/m", "property": "relaxed structure and formation energy", "method": {"name": "r²SCAN+rVV10", "program": "our DFT code", "known_error": "On compounds of Pa to Cm in our tests, with or without rVV10, it missed over 50 measured formation enthalpies by 0.07 to 0.08 eV per atom and 147 volumes by 2.2% on average."}, "notes": ["A learned potential took the relaxation's first steps, and DFT finished it. No distortion of lower symmetry was looked for, except any that an order of spins or orbitals brings, so the crystal may be unstable against one.", "The values with spin–orbit coupling rest on a further run, with no atom moved and the spins started along c. All the others leave it out. With Pa to Cm we haven't tested the coupling's effect on the formation energy against measurement, and it can differ much between functionals and between programs.", "The hull is built from a list of measured and predicted phases of these elements, in the same method. Most of those were relaxed by a learned potential and then loosely by DFT, which in a few left the potential's cell as it was.", "In our tests the cohesive energies of Th to Cm missed by up to 1 eV per atom.", "A label such as Br1 counts that element's sites, in the structure's order.", "The formation energy is relative to hcp Cd, α-Np and solid Br₂.", "Our list of phases has no other structure of this formula, so none was compared.", "A partly filled 5f shell has several states in r²SCAN, and a calculation can end in one that is up to 0.1 eV per atom above the lowest, with another gap and another ranking of the magnetic orders.", "The moments on neptunium are the spins alone, without the orbital moment, which opposes the spin and is usually as large or larger. The real moments on neptunium, and their order, may be quite different, or they may vanish.", "Neptunium has no stable isotope, so this crystal is radioactive.", "Its gap is called direct or indirect in the zone of the magnetic cell, which is twice as large as the crystal's primitive cell and folds its bands. r²SCAN puts the filled 5f levels of neptunium too high and the empty ones too low, so the real gap may be much wider than r²SCAN's, as it was by 1.5 to 2 eV in our tests of three dioxides.", "r²SCAN+rVV10 can choose the wrong magnetic order, or give one to a crystal that really has none."], "structure": {"cell": {"a": 6.828, "b": 11.71, "c": 6.827, "beta": 109.44}, "sites": [["Cd", "2a", 0, 0, 0], ["Np", "2d", 0, 0.5, 0.5], ["Br", "4i", 0.2548, 0, 0.7444], ["Br", "8j", 0.2466, 0.1656, 0.2461]], "relaxed_in": "r²SCAN+rVV10", "before_relaxation": {"source": "a calculated one from the Alexandria database", "space_group": "C2/m", "cell": {"a": 6.964, "b": 13.035, "c": 6.962, "beta": 109.61}, "sites": [["Cd", "2a", 0, 0, 0], ["Np", "2d", 0, 0.5, 0.5], ["Br", "4i", 0.2595, 0, 0.7393], ["Br", "8j", 0.2468, 0.149, 0.246]]}}, "values": {"formation_energy_eV_per_atom": -1.373, "energy_above_hull_meV_per_atom": 20, "cohesive_energy_eV_per_atom": 3.27, "band_gap_eV": 1.53, "gap_is_direct": false, "least_direct_gap_eV": 1.56, "density_g_per_cm3": 5.35, "volume_Å3_per_atom": 32.17, "magnetic_order": "antiferromagnetic", "kind_of_order_is_decided_in_this_method": true, "net_moment_μB_per_formula_unit": 0.0, "formation_energy_with_spin_orbit_eV_per_atom": -1.367, "band_gap_with_spin_orbit_eV": 1.48, "dimensions_of_bonding": 2, "is_polar": false, "nearest_neighbours_Å": {"Np–Br": 2.73, "Cd–Br": 2.75}, "neighbours": {"Cd": "6 Br (4 at 2.75 and 2 at 2.85 Å) [CdBr₆ octahedron]", "Np": "6 Br (2 at 2.73 and 4 at 2.79 Å) [NpBr₆ octahedron]", "Br1": "1 Np at 2.73 Å and 1 Cd at 2.85 Å", "Br2": "1 Cd at 2.75 Å and 1 Np at 2.79 Å"}, "shortest_distances_of_other_pairs_Å": {"Cd–Np": 3.94}, "lowest_mixture_of_other_formulas": [{"formula": "NpBr4", "space_group": "I4_1/a", "share_of_atoms": 0.625, "formation_energy_eV_per_atom": -1.599, "structure_is_by_analogy": true}, {"formula": "CdBr2", "space_group": "P6_3mc", "share_of_atoms": 0.375, "formation_energy_eV_per_atom": -1.048, "structure_is_from": "the Materials Project"}], "energy_above_that_mixture_meV_per_atom": 20}, "repeats": [{"of": "relaxation and ground state", "report": ["VASP relaxed CdNpBr₆ again in r²SCAN+rVV10, from our DFT code's structure but with its own starting spins, with VASP's own PAW files and energies of the elements. Our DFT code's values are in brackets.", "It has space group C2/m, with a = 6.836 Å (6.828 Å), b = 11.687 Å (11.710 Å), c = 6.839 Å (6.827 Å), β = 109.09° (109.44°), and no atom shifted by more than 0.020 Å within the cell.", "Formation energy: −1.364 eV per atom (−1.373).", "Volume: 32.27 Å³ per atom (32.17).", "Gap: 0.98 eV (1.53).", "Net moment: 3.00 μB per formula unit (0.00).", "Largest site moment: 2.95 μB (2.96).", "Magnetism: undecided, since the lowest states are too close to rank with confidence. One has opposed spins and no net moment, and the results here are for another, which is ferromagnetic, with a net moment of 3.00 μB per formula unit (μ₀M = 0.135 T). The moments within atomic spheres, whose radii are about 0.4 of each atom's shortest bond and so grow with it, are Np 2.95, Br2 −0.03 μB.", "This is the lowest state found from eight collinear starts. On the structure relaxed from parallel spins, rougher runs with fewer k-points give the states these energies in meV per Np, by the share of Np–Np pairs that are opposed: parallel, 0; all at 6.77 Å and none at 6.84 Å, +0.2; all at 6.77 Å and half at 6.84 Å, +0.3; none at 6.77 Å and half at 6.84 Å, +0.8. With each relaxed and with the full k-points, the best other state lies 0.3 meV per Np higher. The gap depends on the order: in r²SCAN+rVV10 and on the same k-points, the other state, with opposed spins and no net moment, has a gap that is 0.07 eV wider. In the rougher runs, an opposed order at +0.8 meV per Np has a gap in r²SCAN+rVV10 that is 0.13 eV wider than parallel spins'. The list leaves out further states, from +0.8 up."], "run_times": {"this_calculation": ["The learned potential PET-OMat, finite-difference Hessian to precondition DFT's relaxation, 5 runs: from 6 s (8 atoms) to 16 s (32 atoms) on 4 vCPUs (AMD EPYC), summing to 55 s."]}}], "notes_on_the_results": {"notes": ["Through its 6 Br, Cd shares edges with 2 Np, and corners with 2 Np. Through its 6 Br, Np shares edges with 2 Cd, and corners with 2 Cd.", "The strongest bonds, judged by their lengths, form layers, and the shortest contact between those is Br–Br at 3.91 Å."]}, "run_times": {"relaxation_and_ground_state": ["The learned potential PET-OMat, first guess at the structure, which DFT may not use (8 atoms): 12 s on 4 vCPUs (AMD EPYC).", "Our DFT code, r²SCAN+rVV10 single point, 10 runs: from 22 s (8 atoms, 3×3×3 k-mesh, spin-polarised, light settings) to 3.1 min (16 atoms, 12 k-points, spin-polarised, light settings) on 4 vCPUs, summing to 13 min.", "Our DFT code, r²SCAN+rVV10 single point, 8 runs (spin-polarised, light settings): from 26 s (8 atoms, 96 k-points) to 2.2 min (16 atoms, 48 k-points) on 16 vCPUs (Intel Xeon), summing to 9.1 min.", "Our DFT code, r²SCAN+rVV10 relaxation, 5 runs (spin-polarised): from 49 s (8 atoms, 160 k-points, 2 steps) to 7.0 min (16 atoms, 24 k-points, 8 steps) on 16 vCPUs, summing to 18 min.", "Our DFT code, r²SCAN+rVV10 single point with band energies, 3 runs (16 atoms, spin-polarised): from 2.3 min (90 k-points, bands at 45 k-points) to 3.6 min (90 k-points, bands at 105 k-points) on 16 vCPUs (Intel Xeon), summing to 8.9 min.", "Our DFT code, r²SCAN+rVV10+SOC single point with band energies (16 atoms, 18 k-points, bands at 13 k-points): 4.5 min on 16 vCPUs (Intel Xeon).", "Together these used 12 vCPU-hours."]}}